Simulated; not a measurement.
{"formula": "CuMnSb2Se5", "space_group": "Cmc2_1", "property": "magnetic moments under pressure", "method": {"name": "r²SCAN+rVV10, from cells of slightly less and more volume with the shape and atoms relaxed, at 0 K", "program": "dft", "known_error": "In our tests of r²SCAN on three strongly magnetic metals, the net moment's fall with pressure was within 12% of the measured one in two of them, but three times too small in YFe₂, and in 29 crystals whose d ln m/d ln V was 1 or more, another meta-GGA found no magnetic order in half, and typically differed by a factor of two in the rest."}, "notes": ["Its molecules, chains or layers are only weakly bound to one another, so the modulus, and any slope per GPa, is rough.", "The values leave out spin–orbit coupling.", "The remaining notes are on the crystal's structure and ground state.", "A non-collinear magnetic order, of which none was calculated, may be lower.", "Without a U, r²SCAN+rVV10 can turn an insulating sulfide or selenide with moments into a metal, as r²SCAN did GaV₄S₈ in our tests, though most such metals had no gap in HSE06 either.", "r²SCAN+rVV10 can give a metal moments that are too large, or that the real one lacks, and can choose the wrong order."], "caution": "The crystal's structure or ground state is in some doubt; see the notes after the results.", "structure": {"cell": {"a": 3.833, "b": 18.411, "c": 12.168}, "sites": [["Cu", "4a", 0, 0.0863, 0], ["Mn", "4a", 0, 0.2972, 0.4602], ["Sb", "4a", 0, 0.3539, 0.801], ["Sb", "4a", 0, 0.4145, 0.1974], ["Se", "4a", 0, 0.0127, 0.1674], ["Se", "4a", 0, 0.1485, 0.453], ["Se", "4a", 0, 0.2098, 0.8141], ["Se", "4a", 0, 0.1995, 0.0986], ["Se", "4a", 0, 0.4546, 0.4038]], "relaxed_in": "r²SCAN+rVV10", "starting_structure": "a calculated one from the Alexandria database"}, "values": {"log_moment_slope_with_log_volume": 0.17, "hydrostatic_bulk_modulus_GPa": 25.1}, "ground_state": {"method": "r²SCAN+rVV10", "program": "dft", "energy_above_hull_meV_per_atom": 49, "magnetic_order": "ferromagnetic"}, "notes_on_the_results": {"notes": ["With 2% less and more volume (steps of 0.02 in ln V), and the shape and atoms relaxed, in the same magnetic order, the pressure changes by +0.54 and −0.46 GPa, which is a bulk modulus of 25.1 GPa. Each 1% of volume changes a by 0.02%, b by 0.70% and c by 0.29%.", "The integral of the spin density's size, which is 0.54 μB per atom, changes by −0.37% when squeezed and by +0.31% when stretched, so d ln m/d ln V is 0.17. The net moment changes by −0.002 and +0.003 μB per formula unit.", "The remaining notes are on the crystal's structure and ground state.", "The crystal's relaxation moved far from the starting structure."]}, "run_times": {"this_property": ["r²SCAN+rVV10 relaxation in a fixed cell, 6 runs (18 atoms, 240 k-points, spin-polarised): from 1.9 min (7 steps) to 4.5 min (5 steps) on 16 vCPUs, summing to 21 min."]}}